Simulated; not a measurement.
{"formula": "VFe4AlSi2", "space_group": "R-3m", "property": "electronic permittivity and Born charges", "method": {"name": "HSE06 perturbation theory, with the ions held, on the structure from r²SCAN", "program": "dft", "known_error": "In our tests of HSE06 on 19 crystals without moments, the electronic permittivity was typically 2% from the measured one, and at worst 35% too low."}, "notes": ["The indices and the reflectance, at normal incidence, hold well below the gap and above the vibrations, and the polarisability is by Clausius and Mossotti's relation. A single permittivity is a mean over directions, and the single index and the reflectance follow from the mean electronic permittivity. The principal indices are listed lowest first, and the birefringence is their spread.", "Tensors have x along a and y in the plane of a and b, and a Born tensor is that of the atom at its site's listed position, with a row for each direction of the field. An element's sites are numbered in the structure's order.", "The structure's stability wasn't tested in HSE06.", "The remaining notes are on the crystal's structure and ground state.", "In an intermetallic compound, boride, carbide or silicide of a transition metal, the gap in r²SCAN can be too wide as well as too narrow."], "caution": "Some of these results are doubtful; see the notes after them.", "structure": {"cell": {"a": 3.92, "c": 19.24}, "sites": [["V", "3a", 0, 0, 0], ["Fe", "6c", 0, 0, 0.1236], ["Fe", "6c", 0, 0, 0.3732], ["Al", "3b", 0, 0, 0.5], ["Si", "6c", 0, 0, 0.2486]], "relaxed_in": "r²SCAN", "starting_structure": "a guess, made by putting other elements into another crystal's structure, and relaxing or resizing it with learned potentials"}, "values": {"electronic_permittivity": 20.4, "refractive_index": 4.52, "principal_refractive_indices": [4.511, 4.511, 4.541], "birefringence": 0.03, "reflectance_below_the_gap": 0.407, "electronic_polarisability_Å3_per_formula_unit": 17.7, "electronic_permittivity_tensor": [[20.4, 0, 0], [0, 20.4, 0], [0, 0, 20.6]], "born_charges_e": [{"site": "V", "mean": 6.79, "tensor": [[7.18, 0, 0], [0, 7.18, 0], [0, 0, 6.0]]}, {"site": "Fe1", "mean": -4.31, "tensor": [[-3.79, 0, 0], [0, -3.79, 0], [0, 0, -5.35]]}, {"site": "Fe2", "mean": -5.12, "tensor": [[-5.7, 0, 0], [0, -5.7, 0], [0, 0, -3.96]]}, {"site": "Al", "mean": 3.57, "tensor": [[3.33, 0, 0], [0, 3.33, 0], [0, 0, 4.05]]}, {"site": "Si", "mean": 4.25, "tensor": [[4.23, 0, 0], [0, 4.23, 0], [0, 0, 4.29]]}]}, "ground_state": {"method": "r²SCAN", "program": "dft", "energy_above_hull_meV_per_atom": 0, "magnetic_order": "none"}, "notes_on_the_results": {"notes": ["Where the gap without exact exchange is narrow or closed, as it is here, HSE06's electronic permittivity can be far off."]}, "run_times": {"this_property": ["HSE06 single point (8 atoms, 108 k-points): 9 s on 16 vCPUs (AMD EPYC).", "HSE06 DFPT permittivity and Born charges with their ground state (8 atoms, 108 k-points, further k-points of its own for the field's response): 33 s on 16 vCPUs (AMD EPYC).", "Together these used 11 vCPU-minutes."]}}